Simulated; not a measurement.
{"formula": "Cu3VS4", "space_group": "P-43m", "property": "point defect", "of": {"defect": "Mo on V's site"}, "method": {"name": "DD-RSH-CAM supercell at one k-point, with the atoms held where r²SCAN left them after a search in PBEsol, and corrected for its size", "program": "VASP 6.6.1, with our DFT code for the band gap and the permittivities, and pydefect 0.10.1 for the correction", "known_error": "Seventeen donors' levels were 0.19 eV from measured ones on average, but the six deeper than 0.1 eV were 0.4 off and the worst 1.7."}, "notes": ["Only the nearest neighbours are listed, so longer bonds may be left out.", "The remaining notes are on the crystal's structure and ground state.", "r²SCAN puts Cu's and Ag's filled d levels too high, so such a compound's gap is typically 0.6 to 1.1 eV too narrow, and can close."], "caution": "Some of these results are doubtful; see the notes after them.", "structure": {"cell": {"a": 5.375}, "sites": [["Cu", "3c", 0, 0.5, 0.5], ["V", "1b", 0.5, 0.5, 0.5], ["S", "4e", 0.2632, 0.2632, 0.2632]], "relaxed_in": "r²SCAN", "starting_structure": "a measured one from the Crystallography Open Database"}, "values": {"host_band_gap_eV": 2.66, "stable_charges": [1, 0, -2], "further_charges_may_be_stable": true, "transition_levels": [{"charges": "+1/0", "above_valence_band_eV": 1.21, "below_conduction_band_eV": 1.46}, {"charges": "0/-2", "above_valence_band_eV": 2.2, "below_conduction_band_eV": 0.46}]}, "ground_state": {"method": "r²SCAN", "program": "our DFT code", "energy_above_hull_meV_per_atom": 0, "magnetic_order": "none"}, "notes_on_the_results": {"notes": ["Charges from +1 to −3 were calculated, in a supercell of 64 atoms whose images lie 10.8 Å apart. There, at one mean-value k-point, away from Γ, VASP relaxed 17 defect structures with PBEsol, and then, with r²SCAN, the best at each charge that the defect held. A relaxation stops, often at its first step in the second functional, once it is predicted to gain under 4 meV more in the first or 8 meV in the second, and that gain is counted. One that runs out of steps may have up to 50 meV left. The size correction (after Kumagai and Oba) uses a static permittivity of 7.2.", "VASP then ran DD-RSH-CAM on five of the defect's structures and on the perfect cell, with the atoms held. Those are the states that were stable in r²SCAN or might become so, and the hybrid hasn't tested any other charge. The valence-band top is the perfect cell's highest level, moved by r²SCAN's step from its k-point to the true top, and the gap of 2.7 eV is DD-RSH-CAM's by our DFT code. DD-RSH-CAM's share of exact exchange falls from 100% at short range to 15% at long range, which is the inverse of the crystal's electronic permittivity, and is half way between at 0.4 Å. Where a band edge is made of d levels whose shell isn't full, DD-RSH-CAM's gap can be far too wide: by 1 to 3 eV in the monoxides from MnO to NiO (Liu et al., 2020, J. Phys.: Condens. Matter 32, 015502). In our tests it is 0.7 eV too wide in TiO₂, whose shell is empty, and in LiCoO₂, whose cobalt has no moment, it is 6.5 eV where HSE06 gives 4.2. In our tests DD-RSH-CAM gives Cu₂O its measured gap, but makes those of CuCl, CuBr and CuI 0.5 to 0.8 eV too wide.", "As the Fermi level rises through the gap, the defect's charge goes from +1 to 0, then −2. (+1/0) lies 1.21 eV above the valence-band top and 1.46 eV below the conduction-band bottom. (0/−2) lies 2.20 eV above the valence-band top and 0.46 eV below the conduction-band bottom. It takes more than one electron at once (negative U), and there the charge −1 lies 0.16 eV higher.", "Counting from the valence-band top, the study from r²SCAN's energies, in HSE06's gap of 2.0 eV, has (+1/0) at 1.20 eV. That puts (+1/0) 0.84 eV below HSE06's conduction-band bottom. That study's energy at a charge of 0 isn't plain r²SCAN's, whose self-interaction tends to spread a carrier. The trapped electron's energy is taken from its orbital, as calculated in the same structure without that carrier. Not all of that study's levels are settled.", "At a charge of +1, it has 4 S at 2.25 Å and 6 Cu at 2.70 Å, where V had 4 S at 2.20 Å and 6 Cu at 2.69 Å. At a charge of 0, with one unpaired electron and 72% of the atoms' spin on one Mo, it has 4 S at 2.28 Å and 6 Cu at 2.72 Å, where V had 4 S at 2.20 Å and 6 Cu at 2.69 Å. At a charge of −2, with one unpaired electron and 72% of the atoms' spin on one Mo and one V, it has 4 S at 2.29 Å and 6 Cu at 2.71 Å, where V had 4 S at 2.20 Å and 6 Cu at 2.69 Å.", "At a charge of −2, DD-RSH-CAM leaves a force of 0.9 eV/Å, net of any in the perfect cell, on an atom, so that state might gain up to some tenths of an eV by relaxing. With self-interaction taken out, the study in r²SCAN traps an electron 0.84 eV from the conduction-band bottom, at a charge of 0. Methods can differ by half an eV or more on such a carrier, even on one structure.", "Where Mo has a partly filled d or f shell, its levels are less sure, since its structures and spins are r²SCAN's, and a hybrid too can misplace such a shell. At a charge of −1 the extra electrons spread widely from each of the search's usual starting structures that settled in PBEsol, whose conduction band lies too low. So four distorted starting structures were relaxed again at a k-point where that band lies 0.19 eV higher. None gave a settled structure with those electrons localised in the gap. A DX centre isn't ruled out.", "No starting structure put a second electron into the first one's distortion, so a state with two may lie lower than any here, which would deepen its level or add one."]}, "run_times": {"this_property": ["Our DFT code, r²SCAN DFPT permittivity and Born charges with their ground state (8 atoms, 5×5×5 k-mesh, further k-points of its own for the field's response): 15 s on 4 vCPUs (AMD EPYC).", "Our DFT code, RPA@r²SCAN dielectric matrix at one q-point with its ground state (8 atoms, 4 k-points, 648 empty bands, 150 eV screening cutoff): 11 s on 16 vCPUs (AMD EPYC).", "Our DFT code, DD-RSH-CAM single point (8 atoms, 5×5×5 k-mesh): 27 s on 16 vCPUs (AMD EPYC).", "Our DFT code, DD-RSH-CAM's screened stand-in single point with band energies (8 atoms, 5×5×5 k-mesh, bands at 4 k-points): 74 s on 16 vCPUs (AMD EPYC).", "Our DFT code, r²SCAN single point (8 atoms, 54 k-points): 7 s on 4 vCPUs (AMD EPYC).", "Our DFT code, HSE06 single point with band energies (8 atoms, 5×5×5 k-mesh, bands at 4 k-points): 64 s on 16 vCPUs (AMD EPYC).", "Our DFT code, r²SCAN single point with band energies (8 atoms, 128 k-points, bands at 4 k-points): 7 s on 4 vCPUs (AMD EPYC).", "Our DFT code, r²SCAN DFPT Γ-point phonons, permittivity and Born charges with their ground state (8 atoms, 5×5×5 k-mesh, further k-points of its own for the field's response): 19 s on 16 vCPUs (AMD EPYC).", "pydefect, finite-size charge corrections, 27 runs: 2 to 4 s each on 4 vCPUs, summing to 71 s.", "Its runs, timed or not, include those on the perfect crystal, and the semilocal search for the defect's structures."]}}